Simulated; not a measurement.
{"formula": "Ta6Mo5Fe", "space_group": "Immm", "property": "orbital make-up of the electronic states", "method": {"name": "r²SCAN, with Löwdin's projections of the states", "program": "our DFT code", "known_error": "In our tests on 61 crystals, our DFT code and VASP agreed within 0.05 eV on a centre and 1 point on a share nine times in ten, but another choice of orbitals often changes a share by 10 to 60% of itself, and typically moves a centre by 0.1 eV, or by 0.3 for an early metal's d and 0.7 for a metal's p."}, "notes": ["Our DFT code projects the states on free atoms' orbitals, made orthogonal by Löwdin's method, and our own script averages over energy, so counts and shares are approximate.", "A shell's centre is the mean energy of the middle 80% of its filled states, over all its element's atoms, and its marks are the means around their 10% and 90% points. Its count includes its share of the bonds, so a formally empty shell has one too.", "Energies are from the Fermi level, and states are counted down to −12 eV, or −17 for Ta 5d and Mo 4d. A shell may have gaps between its marks, so its centre is a mean and needn't be a level. Weight in a distant band can pull a mark far out, and the centre too.", "Densities of states are of both spins, and are converged to about 5%, except beside narrow peaks and in dips. Those at the Fermi level are averaged over about 0.1 eV, so beside a steep edge they take in its tail.", "The rest of the states lies in shells that aren't named, such as most elements' outer s, or in no orbital, as between the atoms. Most metals' empty p shells aren't projected on, so their neighbours' counts and shares take in part of that weight.", "These states are calculated without spin–orbit coupling, which would split Ta 5d.", "The remaining notes are on the crystal's structure and ground state.", "r²SCAN puts the magnetic metals Cr, Fe and Co too low in energy beside many of their compounds, so one that has been made can seem unstable, most of all where that element is among its competing phases.", "r²SCAN can give a metal moments that are too large, or that the real one lacks, and can choose the wrong order."], "caution": "The crystal's structure or ground state is in some doubt; see the notes after the results.", "structure": {"cell": {"a": 4.514, "b": 6.388, "c": 13.555}, "sites": [["Ta", "4g", 0, 0.2522, 0], ["Ta", "8l", 0, 0.2489, 0.3347], ["Mo", "2b", 0, 0.5, 0.5], ["Mo", "4i", 0, 0, 0.1666], ["Mo", "4j", 0.5, 0, 0.3352], ["Fe", "2c", 0.5, 0.5, 0]], "relaxed_in": "r²SCAN", "starting_structure": "a calculated one from the Alexandria database"}, "values": {"filled_shells": {"Ta 5d": {"electrons_per_atom": 3.9, "centre_eV": -2.22, "lower_mark_eV": -4.1, "upper_mark_eV": -0.6}, "Mo 4d": {"electrons_per_atom": 5.4, "centre_eV": -2.11, "lower_mark_eV": -4.1, "upper_mark_eV": -0.6}, "Fe 3d": {"electrons_per_atom": 6.8, "centre_eV": -1.94, "lower_mark_eV": -3.5, "upper_mark_eV": -0.6}}, "states_at_the_fermi_level_per_eV_per_atom": 0.56, "mean_states_per_eV_per_atom_in_ranges_from_the_fermi_level": {"−1.5 to 0 eV": 1.24, "−0.3 to 0 eV": 0.66, "0 to 0.3 eV": 0.51, "0 to 1.5 eV": 0.47}, "shares_at_the_fermi_level_percent": {"Mo 4d": 42, "Ta 5d": 29, "Fe 3d": 12, "the rest": 17}, "states_at_the_fermi_level_per_eV_per_atom_of_its_element": {"Ta 5d": 0.32, "Mo 4d": 0.57, "Fe 3d": 0.83}}, "ground_state": {"method": "r²SCAN", "program": "our DFT code", "energy_above_hull_meV_per_atom": 25, "magnetic_order": "antiferromagnetic", "kind_of_order_is_decided_in_this_method": false}, "notes_on_the_results": {"notes": ["Within 1.5 eV of the Fermi level the density of states, per eV and atom and averaged over about 0.1 eV, is highest (1.72) at −0.85 eV. It stays above half of that from −2.58 to −0.33 eV, which reaches beyond those 1.5 eV. Within 1.5 eV of the Fermi level it is lowest (0.33) at +1.15 eV.", "The remaining notes are on the crystal's structure and ground state.", "The magnetic order is undecided, since the lowest states are too close to rank with confidence.", "A non-collinear magnetic order, of which none was calculated, is likely to be lower."]}, "run_times": {"this_property": ["Our DFT code, r²SCAN single point with density of states (24 atoms, 144 k-points, 1,152-point k-mesh for the density of states, spin-polarised): 5.3 min on 16 vCPUs (AMD EPYC)."]}}